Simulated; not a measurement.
{"formula": "YOF", "space_group": "Pbca", "property": "phonon spectrum", "method": {"name": "harmonic phonons by finite displacements in r²SCAN", "program": "The DFT code for the forces and phonopy 4.13 for the interpolation, with our own scripts for the force constants and sums", "known_error": "In our tests of r²SCAN on insulators without moments, the highest optical frequency at Γ, without any longitudinal shift, was typically 1.3% from the measured one (91 crystals) and the entropy at 298 K 1.2% (62), with nine in ten within about 6 and 4%, but one soft polar mode was 30% too low."}, "notes": ["The force constants are from frozen waves at 8 distinct wavevectors, on a superlattice that is at least 10 Å across.", "The LO–TO splitting is from Born charges and ε∞ found by perturbation theory with r²SCAN.", "The optical frequencies at Γ are without the shift of the longitudinal modes.", "The sums over the modes are given whether or not the crystal survives to each temperature, and leave out anharmonicity and thermal expansion.", "An instability between the calculated wavevectors could be missed, as could a weak one to a uniform strain.", "The Debye temperature is that of a Debye spectrum with the same mean frequency, and can lie far from the usual one, which rests on the sound waves.", "The dispersion's lines are in the reciprocal axes of the conventional cell, and run from Γ up to the wave that doubles the primitive cell. A point with * is interpolated, which is least sure for the lowest branches, and can make a real mode imaginary. At ζ = 0 the longitudinal modes have their shift for that direction. Only the lowest and the highest modes are listed, and … stands for the rest.", "Wavevectors q are in the reciprocal axes of the conventional cell.", "The remaining notes are on the crystal's structure and ground state.", "The gap in r²SCAN is typically 20 to 30% too narrow, by our tests."], "values": {"has_imaginary_modes": false, "highest_frequency_cm-1": 595, "optical_frequencies_at_gamma_cm-1": [79, 86, 88, 95, 96, 97, 100, 100, 110, 111, 118, 121, 129, 131, 134, 135, 136, 150, 150, 152, 152, 153, 153, 158, 161, 166, 169, 172, 172, 175, 177, 180, 181, 185, 190, 192, 194, 196, 196, 196, 206, 211, 212, 214, 215, 216, 217, 219, 220, 221, 222, 222, 226, 229, 230, 230, 232, 232, 234, 235, 238, 238, 241, 243, 247, 248, 249, 252, 253, 258, 293, 295, 296, 302, 304, 313, 316, 319, 319, 320, 321, 321, 322, 326, 327, 338, 340, 340, 342, 346, 348, 350, 353, 353, 353, 358, 366, 373, 375, 375, 375, 376, 380, 381, 384, 410, 412, 418, 423, 423, 425, 431, 433, 436, 437, 441, 444, 445, 447, 451, 455, 460, 464, 465, 480, 488, 502, 515, 516, 550, 550, 554, 564, 572, 573, 579, 582, 588, 589, 592, 592], "highest_longitudinal_frequency_at_gamma_cm-1": 595, "frequencies_at_zone_boundary_cm-1": {"q = (0, 0, 1/2)": [48, 48, 50, 50, 97, 97, 104, 104, 108, 108, 110, 110, 115, 115, 125, 125, 130, 130, 141, 141, 142, 142, 147, 147, 158, 158, 158, 158, 165, 165, 166, 166, 185, 185, 185, 185, 189, 189, 197, 197, 200, 200, 204, 204, 204, 204, 212, 212, 216, 216, 220, 220, 224, 224, 225, 225, 230, 230, 232, 232, 237, 237, 249, 249, 249, 249, 254, 254, 255, 255, 263, 263, 277, 277, 288, 288, 298, 298, 309, 309, 312, 312, 317, 317, 318, 318, 326, 326, 327, 327, 330, 330, 336, 336, 341, 341, 365, 365, 373, 373, 374, 374, 377, 377, 403, 403, 412, 412, 413, 413, 422, 422, 422, 422, 428, 428, 444, 444, 445, 445, 449, 449, 450, 450, 472, 472, 476, 476, 514, 514, 537, 537, 544, 544, 567, 567, 576, 576, 586, 586, 591, 591, 592, 592], "q = (0, 1/2, 0)": [48, 48, 49, 49, 89, 89, 109, 109, 112, 112, 117, 117, 118, 118, 118, 118, 128, 128, 137, 137, 144, 144, 148, 148, 156, 156, 157, 157, 167, 167, 167, 167, 176, 176, 178, 178, 194, 194, 199, 199, 200, 200, 202, 202, 210, 210, 212, 212, 214, 214, 222, 222, 222, 222, 226, 226, 230, 230, 230, 230, 235, 235, 242, 242, 243, 243, 254, 254, 257, 257, 269, 269, 277, 277, 285, 285, 290, 290, 294, 294, 315, 315, 321, 321, 322, 322, 324, 324, 327, 327, 342, 342, 345, 345, 352, 352, 356, 356, 375, 375, 383, 383, 385, 385, 400, 400, 406, 406, 408, 408, 412, 412, 430, 430, 435, 435, 437, 437, 439, 439, 444, 444, 459, 459, 464, 464, 485, 485, 490, 490, 542, 542, 558, 558, 567, 567, 567, 567, 586, 586, 587, 587, 594, 594], "q = (0, 1/2, 1/2)": [69, 69, 69, 69, 87, 87, 87, 87, 113, 113, 113, 113, 131, 131, 131, 131, 141, 141, 141, 141, 144, 144, 144, 144, 156, 156, 156, 156, 162, 162, 162, 162, 179, 179, 179, 179, 199, 199, 199, 199, 206, 206, 206, 206, 210, 210, 210, 210, 212, 212, 212, 212, 232, 232, 232, 232, 239, 239, 239, 239, 247, 247, 247, 247, 250, 250, 250, 250, 261, 261, 261, 261, 276, 276, 276, 276, 293, 293, 293, 293, 310, 310, 310, 310, 320, 320, 320, 320, 323, 323, 323, 323, 330, 330, 330, 330, 371, 371, 371, 371, 400, 400, 400, 400, 406, 406, 406, 406, 414, 414, 414, 414, 426, 426, 426, 426, 437, 437, 437, 437, 453, 453, 453, 453, 472, 472, 472, 472, 522, 522, 522, 522, 557, 557, 557, 557, 578, 578, 578, 578, 592, 592, 592, 592], "q = (1/2, 0, 0)": [92, 92, 95, 95, 118, 118, 123, 123, 123, 123, 125, 125, 131, 131, 132, 132, 136, 136, 137, 137, 142, 142, 145, 145, 154, 154, 154, 154, 177, 177, 179, 179, 191, 191, 201, 201, 204, 204, 217, 217, 218, 218, 218, 218, 225, 225, 227, 227, 229, 229, 233, 233, 235, 235, 238, 238, 239, 239, 243, 243, 244, 244, 248, 248, 255, 255, 256, 256, 263, 263, 265, 265, 299, 299, 300, 300, 309, 309, 311, 311, 322, 322, 326, 326, 339, 339, 341, 341, 348, 348, 350, 350, 352, 352, 358, 358, 374, 374, 375, 375, 386, 386, 392, 392, 394, 394, 401, 401, 406, 406, 423, 423, 429, 429, 433, 433, 437, 437, 442, 442, 454, 454, 460, 460, 464, 464, 470, 470, 515, 515, 529, 529, 532, 532, 539, 539, 547, 547, 550, 550, 558, 558, 584, 584], "q = (1/2, 0, 1/2)": [106, 106, 106, 106, 115, 115, 115, 115, 127, 127, 127, 127, 133, 133, 133, 133, 139, 139, 139, 139, 150, 150, 150, 150, 161, 161, 161, 161, 173, 173, 173, 173, 200, 200, 200, 200, 208, 208, 208, 208, 218, 218, 218, 218, 223, 223, 223, 223, 231, 231, 231, 231, 239, 239, 239, 239, 243, 243, 243, 243, 254, 254, 254, 254, 257, 257, 257, 257, 267, 267, 267, 267, 298, 298, 298, 298, 306, 306, 306, 306, 319, 319, 319, 319, 327, 327, 327, 327, 334, 334, 334, 334, 355, 355, 355, 355, 376, 376, 376, 376, 395, 395, 395, 395, 410, 410, 410, 410, 418, 418, 418, 418, 425, 425, 425, 425, 441, 441, 441, 441, 453, 453, 453, 453, 467, 467, 467, 467, 529, 529, 529, 529, 535, 535, 535, 535, 545, 545, 545, 545, 570, 570, 570, 570], "q = (1/2, 1/2, 0)": [108, 108, 108, 108, 112, 112, 112, 112, 129, 129, 129, 129, 134, 134, 134, 134, 139, 139, 139, 139, 145, 145, 145, 145, 158, 158, 158, 158, 175, 175, 175, 175, 202, 202, 202, 202, 212, 212, 212, 212, 215, 215, 215, 215, 221, 221, 221, 221, 229, 229, 229, 229, 241, 241, 241, 241, 244, 244, 244, 244, 250, 250, 250, 250, 259, 259, 259, 259, 274, 274, 274, 274, 282, 282, 282, 282, 304, 304, 304, 304, 320, 320, 320, 320, 330, 330, 330, 330, 347, 347, 347, 347, 355, 355, 355, 355, 380, 380, 380, 380, 396, 396, 396, 396, 399, 399, 399, 399, 415, 415, 415, 415, 431, 431, 431, 431, 439, 439, 439, 439, 456, 456, 456, 456, 467, 467, 467, 467, 521, 521, 521, 521, 537, 537, 537, 537, 550, 550, 550, 550, 570, 570, 570, 570], "q = (1/2, 1/2, 1/2)": [110, 110, 110, 110, 121, 121, 121, 121, 125, 125, 125, 125, 130, 130, 130, 130, 145, 145, 145, 145, 148, 148, 148, 148, 178, 178, 178, 178, 178, 178, 178, 178, 203, 203, 203, 203, 205, 205, 205, 205, 213, 213, 213, 213, 215, 215, 215, 215, 230, 230, 230, 230, 239, 239, 239, 239, 250, 250, 250, 250, 253, 253, 253, 253, 262, 262, 262, 262, 277, 277, 277, 277, 281, 281, 281, 281, 305, 305, 305, 305, 313, 313, 313, 313, 320, 320, 320, 320, 336, 336, 336, 336, 342, 342, 342, 342, 394, 394, 394, 394, 395, 395, 395, 395, 414, 414, 414, 414, 418, 418, 418, 418, 425, 425, 425, 425, 436, 436, 436, 436, 454, 454, 454, 454, 466, 466, 466, 466, 531, 531, 531, 531, 533, 533, 533, 533, 553, 553, 553, 553, 563, 563, 563, 563]}, "dispersion_cm-1": {"(ζ, 0, 0)": {"ζ = 0": [0, 0, 0, 79, 86, 88, 95, 96, 97, 100, 100, 110, 111, 120, 121, 129, 131, "…", 587, 587, 589, 592, 592], "ζ = 1/4*": [48, 48, 105, 106, 109, 109, 109, 111, 117, 118, 120, 123, 126, 130, 130, "…", 576, 578, 578, 584, 589], "ζ = 1/2": [92, 92, 95, 95, 118, 118, 123, 123, 123, 123, 125, 125, 131, 131, 132, 132, 136, 136, 137, 137, 142, 142, 145, 145, 154, 154, 154, 154, 177, 177, "…", 539, 539, 547, 547, 550, 550, 558, 558, 584, 584]}, "(0, ζ, 0)": {"ζ = 0": [0, 0, 0, 79, 86, 88, 95, 96, 97, 100, 100, 110, 111, 118, 121, 129, 131, "…", 587, 589, 589, 592, 592], "ζ = 1/4*": [24, 25, 56, 71, 73, 82, 97, 99, 104, 107, 112, 118, 118, 119, 122, "…", 587, 588, 588, 593, 594], "ζ = 1/2": [48, 48, 49, 49, 89, 89, 109, 109, 112, 112, 117, 117, 118, 118, 118, 118, 128, 128, 137, 137, 144, 144, 148, 148, 156, 156, 157, 157, 167, 167, "…", 558, 558, 567, 567, 567, 567, 586, 586, 587, 587, 594, 594]}, "(0, 0, ζ)": {"ζ = 0": [0, 0, 0, 79, 86, 88, 95, 96, 97, 100, 100, 110, 111, 118, 121, 129, 131, "…", 587, 588, 589, 592, 595], "ζ = 1/4*": [24, 25, 58, 68, 74, 93, 95, 98, 102, 105, 108, 110, 116, 119, 123, "…", 588, 589, 590, 592, 594], "ζ = 1/2": [48, 48, 50, 50, 97, 97, 104, 104, 108, 108, 111, 111, 115, 115, 125, 125, 130, 130, 141, 141, 142, 142, 147, 147, 158, 158, 158, 158, 165, 165, "…", 567, 567, 576, 576, 586, 586, 591, 591, 592, 592]}}, "density_of_states": {"bin_width_cm-1": 40, "percent_of_modes": [0, 1, 5, 12, 9, 14, 10, 8, 8, 7, 10, 6, 1, 5, 5]}, "mean_frequency_cm-1": 301, "mean_frequency_by_element_cm-1": {"Y": 192, "O": 424, "F": 286}, "debye_temperature_of_the_mean_frequency_K": 577, "widest_gap_cm-1": 0, "zero_point_energy_meV_per_atom": 55.9, "vibrational_free_energy_meV_per_atom": {"50 K": 56, "100 K": 55, "200 K": 45, "298 K": 28, "600 K": -65, "1000 K": -245}, "vibrational_entropy_J_per_K_mol_atoms": {"50 K": 0.9, "100 K": 4.5, "200 K": 13.4, "298 K": 21.0, "600 K": 36.7, "1000 K": 49.0}, "isochoric_heat_capacity_J_per_K_mol_atoms": {"50 K": 2.5, "100 K": 8.7, "200 K": 17.0, "298 K": 20.6, "600 K": 23.7, "1000 K": 24.5}, "isochoric_specific_heat_at_298_K_J_per_g_K": 0.499, "mean_on_site_force_constant_N_per_m": {"Y": 231, "O": 182, "F": 102}, "rms_displacement_along_one_axis_at_298_K_Å": {"Y": 0.063, "O": 0.073, "F": 0.089}, "rms_displacement_along_one_axis_at_0_K_Å": {"Y": 0.034, "O": 0.054, "F": 0.06}, "rms_displacement_by_axis_at_298_K_Å": {"Y": {"a": 0.063, "b": 0.063, "c": 0.064}, "O": {"a": 0.072, "b": 0.076, "c": 0.072}, "F": {"a": 0.097, "b": 0.085, "c": 0.085}}}, "structure": {"cell": {"a": 5.427, "b": 10.813, "c": 10.738}, "sites": [["Y", "8c", 0.2115, 0.0139, 0.1257], ["Y", "8c", 0.2407, 0.2367, 0.3758], ["O", "8c", 0.0078, 0.6321, 0.5048], ["O", "8c", 0.019, 0.625, 0.2419], ["F", "8c", 0.0084, 0.6161, 0.9922], ["F", "8c", 0.0118, 0.1253, 0.742]], "relaxed_in": "r²SCAN", "starting_structure": "a calculated one from the Open Quantum Materials Database"}, "ground_state": {"method": "r²SCAN", "program": "dft", "energy_above_hull_meV_per_atom": 23, "magnetic_order": "none"}, "notes_on_the_results": {"notes": ["The zone's boundary is listed only where a wave doubles the cell. The softest mode there has 69% of its kinetic energy on Y, 19% on F and 12% on O, and moves the atoms mostly along a. F moves furthest.", "The spectrum has no gap wider than 6 cm⁻¹.", "The remaining notes are on the crystal's structure and ground state.", "The crystal lies 23 meV per atom above another structure of this formula, a measured one (COD 2106385) in space group R-3m."]}, "run_times": {"this_property": ["r²SCAN single point, 164 runs: from 16 s (48 atoms, 32 k-points) to 1.8 min (96 atoms, 16 k-points) on 16 vCPUs, summing to 2.0 h.", "r²SCAN DFPT permittivity and Born charges with their ground state (48 atoms, 24 k-points, further k-points of its own for the field's response): 55 s on 16 vCPUs (AMD EPYC).", "phonopy, phonon spectrum and thermal properties from given force constants (48 atoms): 11 s on 4 vCPUs (AMD EPYC).", "phonopy, phonon density of states from given force constants (48 atoms): 4 s on 4 vCPUs (AMD EPYC).", "phonopy, phonon dispersion from given force constants (48 atoms): 3 s on 4 vCPUs (AMD EPYC).", "Together these used 32 vCPU-hours."]}}